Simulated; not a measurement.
{"formula": "NbFeAs", "space_group": "Pnma", "property": "magnetic moments under pressure", "method": {"name": "r²SCAN, from cells of slightly less and more volume with the shape and atoms relaxed, at 0 K", "program": "dft", "known_error": "In our tests of r²SCAN on three strongly magnetic metals, the net moment's fall with pressure was within 12% of the measured one in two of them, but three times too small in YFe₂, and in 29 crystals whose d ln m/d ln V was 1 or more, another meta-GGA found no magnetic order in half, and typically differed by a factor of two in the rest."}, "notes": ["The remaining notes are on the crystal's structure and ground state.", "r²SCAN puts the magnetic metals Cr, Fe and Co too low in energy beside many of their compounds, so one that has been made can seem unstable, most of all where that element is among its competing phases.", "r²SCAN can give a metal moments that are too large, or that the real one lacks, and can choose the wrong order."], "caution": "The crystal's structure or ground state is in some doubt; see the notes after the results.", "values": {"log_moment_slope_with_log_volume": 1.53, "hydrostatic_bulk_modulus_GPa": 161}, "structure": {"cell": {"a": 6.429, "b": 3.578, "c": 7.654}, "sites": [["Nb", "4c", 0.0412, 0.25, 0.1642], ["Fe", "4c", 0.1305, 0.25, 0.556], ["As", "4c", 0.2586, 0.25, 0.8618]], "relaxed_in": "r²SCAN", "starting_structure": "a calculated one from the Open Quantum Materials Database"}, "ground_state": {"method": "r²SCAN", "program": "dft", "energy_above_hull_meV_per_atom": 135, "magnetic_order": "antiferromagnetic"}, "notes_on_the_results": {"notes": ["With 2% less and more volume (steps of 0.02 in ln V), and the shape and atoms relaxed, in the same magnetic order, the pressure changes by +3.33 and −3.10 GPa, which is a bulk modulus of 161 GPa. Each 1% of volume changes a by 0.25%, b by 0.28% and c by 0.48%.", "The integral of the spin density's size, which is 1.00 μB per atom, changes by −3.27% when squeezed and by +2.86% when stretched, so d ln m/d ln V is 1.53.", "The remaining notes are on the crystal's structure and ground state.", "Another structure of this formula, one built by analogy with a form of NbFeSb, in space group F-43m, lies 56 meV per atom below the crystal.", "In its magnetic order, a distortion strains the crystal by up to 0.4% and shifts atoms by up to 0.02 Å, which is averaged out in the structure that is given."]}, "run_times": {"this_property": ["r²SCAN relaxation in a fixed cell, 9 runs (24 atoms, 240 k-points, spin-polarised): from 58 s (2 steps) to 2.1 min (5 steps) on 16 vCPUs (AMD EPYC), summing to 14 min."]}}